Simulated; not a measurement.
{"material": "amorphous Ge₃₆Sb₁₆Te₃₁Se₁₇", "nominal_atomic_percent": {"Ge": 36.0, "Sb": 16.0, "Se": 17.0, "Te": 31.0}, "how_its_cells_were_made": "A learned potential (a NEP) cooled 6 melts of about 100 atoms (starting temperature 1200 K) at 0.7 K/ps, under 0.3 GPa, and another, PET-MAD, annealed them. VASP, in r²SCAN+rVV10 without spin, then relaxed each glass's atoms and volume at 0 K. The melts were cooled under a load, which was chosen to bring six trial glasses near their measured densities. So fast a quench leaves more disorder than a real glass has, and the composition may really crystallise or unmix.", "remarks": ["Some of these results are doubtful; see the notes after them."], "cells": 5, "density": {"method": "The volume that VASP's r²SCAN+rVV10 gave after the learned potential's quench.", "known_error": "It was about 4% under the measured density in 32 chalcogenide glasses and films.", "g_per_cm3": 5.41}, "thermal_conductivity": {"method": "Calculated by the harmonic theory of Allen and Feldman, in r²SCAN+rVV10 without spin, by our plane-wave PAW DFT code. That relaxed each cell's atoms again at its volume, to 0.003 eV/Å, and found its force constants by perturbation theory, at 300 eV and Γ. They were interpolated to 4×4×4 wavevectors. The long-ranged forces of the Born charges are left out in every cell, where the filled and empty levels at that k-point, which may be a defect's, lie within 0.5 eV, and the levels there are smeared by 0.05 eV. A mode's diffusivity sums its couplings to the others by the heat flux, and we gave that sum's delta function a Gaussian's standard deviation of 0.33 to 0.35 meV, which is four spacings of the lower half of the modes. The modes have Bose–Einstein statistics, and the structure is frozen at every temperature. Anharmonicity, the long free paths of sound waves, any electrons' heat and a film's interfaces are left out.", "known_error": "It usually reads low, and it failed its check on changes. For about 35 chalcogenide glasses and films at room temperature, it gave a median of about 0.75 of the measured value, and 0.6 to 1.15 for eight in ten. Most bulk selenides read about 0.7, as did Ge₂Sb₂Te₅, the best-measured film, while one laboratory's films and two Te-rich glasses mostly read high. It followed the changes among bulk Ge–Ga–Se glasses, but among like tellurides it did worse than assuming none. Other temperatures are unchecked, and many such glasses soften or crystallise below 600 K.", "numerical_tests": "In tests on about ten chalcogenide cells, another k-point moved the value at 300 K by up to 4%, and the recommended 500 eV by about 1% at most. Leaving out the Born charges' forces lowered it by 2 to 6%. VASP's force constants, with our own sum, gave 7% more in one cell. Twice the atoms moved GeSe₂'s by −1 ± 3%.", "cautions": ["Some of these results are doubtful; see the notes after them."], "at_300_k_w_per_m_k": 0.168, "its_standard_error_over_the_cells": 0.004, "by_cell_at_300_k_w_per_m_k": {"1": 0.162, "2": 0.181, "3": 0.174, "4": 0.159, "5": 0.163}, "thermal_diffusivity_at_300_k_mm2_per_s": 0.127, "by_temperature_w_per_m_k": {"100 K": 0.155, "150 K": 0.163, "200 K": 0.166, "250 K": 0.167, "300 K": 0.168, "400 K": 0.168, "500 K": 0.169, "600 K": 0.169}, "notes_on_the_results": {"cautions": ["In cell 2, some interpolated modes away from Γ are imaginary, and are left out."]}}, "minimum_thermal_conductivity": {"method": "Cahill and Pohl's formula, for comparison, with the speeds of sound from Voigt's averages of VASP's r²SCAN+rVV10 elastic constants. For those a learned potential proposed how the ions follow a strain.", "known_error": "It reads high. For about 35 chalcogenides, the value at 300 K was a median 1.3 times the measured one, and 1.1 to 2.1 for eight in ten. Such cells' Young's moduli average about 14% under the measured ones, so the speeds are probably a little low.", "longitudinal_and_transverse_speeds_km_per_s": [2.51, 1.37], "at_300_k_w_per_m_k": 0.3, "at_high_temperature_w_per_m_k": 0.3}, "thermodynamics": {"method": "Our harmonic sums over the same r²SCAN+rVV10 modes of our DFT code, at constant volume.", "known_error": "They weren't checked against measurements. They leave out anharmonicity, expansion, the glass transition and the configurational entropy.", "heat_capacity_j_per_g_k": {"100 K": 0.194, "150 K": 0.222, "200 K": 0.234, "250 K": 0.241, "300 K": 0.244, "400 K": 0.248, "500 K": 0.25, "600 K": 0.251}, "vibrational_entropy_at_300_k_j_per_k_and_mole_of_atoms": 44.7, "zero_point_energy_mev_per_atom": 21.9}, "vibrations": {"method": "Our sums over the same harmonic r²SCAN+rVV10 modes and Allen–Feldman diffusivities of our DFT code, with the cells pooled. A participation ratio is 1 where all atoms share a mode's energy equally.", "known_error": "They weren't checked against measurements. In four cells of various glasses, VASP's wavenumbers agreed within about 5 cm⁻¹ (root mean square). So small a cell describes the lowest band poorly, and overstates a localised mode's participation ratio.", "columns": ["per cent of the modes", "their mean diffusivity in mm²/s", "per cent of the conductivity at 300 K", "their mean participation ratio at Γ"], "by_wavenumber_per_cm": {"0 to 20": [2.2, 0.581, 10.3, 0.29], "20 to 40": [9.3, 0.316, 23.9, 0.46], "40 to 60": [13.1, 0.225, 24.0, 0.47], "60 to 80": [14.1, 0.168, 19.1, 0.48], "80 to 100": [10.8, 0.115, 10.0, 0.4], "100 to 120": [6.2, 0.071, 3.5, 0.26], "120 to 140": [6.6, 0.052, 2.7, 0.22], "140 to 160": [8.4, 0.038, 2.5, 0.19], "160 to 180": [7.4, 0.028, 1.6, 0.17], "180 to 200": [5.9, 0.021, 0.9, 0.12], "200 to 220": [6.1, 0.019, 0.9, 0.11], "220 to 240": [4.3, 0.012, 0.4, 0.08], "240 to 260": [3.3, 0.007, 0.2, 0.06], "260 to 280": [2.0, 0.004, 0.1, 0.05], "280 to 300": [0.3, 0.0, 0.0, 0.03]}}, "notes_on_the_results": {"remarks": ["1 of the 6 melts ended with crystallites or stacked layers, and is left out."]}, "run_times": ["r²SCAN+rVV10 relaxation, perturbation theory and Allen–Feldman sums in our DFT code, 5 runs (100 atoms): 900 to 1,104 s each on 16 vCPUs (AMD EPYC)."]}